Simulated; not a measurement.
{"formula": "CaSb2F12", "space_group": "C2", "property": "band gap under pressure", "method": {"name": "r²SCAN+rVV10, from cells of slightly less and more volume with the shape and atoms relaxed, at 0 K", "program": "dft", "known_error": "In our tests of r²SCAN on nine mostly stiff crystals without moments, the gap's dE/d ln V was on average 1.0 eV from the measured one and its dE/dP 7 meV per GPa, though a soft crystal's error per GPa can be many times that."}, "notes": ["Its molecules, chains or layers are only weakly bound to one another, so the modulus, and any slope per GPa, is rough.", "The slopes leave out spin–orbit coupling, which can change them.", "The remaining notes are on the crystal's structure and ground state.", "The gap of a halide in r²SCAN+rVV10 is typically 25 to 35% too narrow, by our tests."], "caution": "Some of these results are doubtful; see the notes after them.", "values": {"gap_slope_with_pressure_meV_per_GPa": -46.2, "gap_slope_with_log_volume_eV": 0.88, "least_direct_gap_slope_with_log_volume_eV": 0.92, "hydrostatic_bulk_modulus_GPa": 19.0}, "structure": {"cell": {"a": 5.096, "b": 8.771, "c": 9.594, "beta": 100.69}, "sites": [["Ca", "2a", 0, 0, 0], ["Sb", "4c", 0.0962, 0.6661, 0.2765], ["F", "4c", 0.0956, 0.5188, 0.8573], ["F", "4c", 0.0995, 0.8121, 0.8574], ["F", "4c", 0.1589, 0.1678, 0.8576], ["F", "4c", 0.1881, 0.6643, 0.6269], ["F", "4c", 0.21, 0.0076, 0.6267], ["F", "4c", 0.2154, 0.3262, 0.6263]], "relaxed_in": "r²SCAN+rVV10", "starting_structure": "a guess, made by putting other elements into another crystal's structure, and relaxing or resizing it with learned potentials"}, "ground_state": {"method": "r²SCAN+rVV10", "program": "dft", "energy_above_hull_meV_per_atom": 7, "band_gap_eV": 5.71, "band_gap_with_spin_orbit_eV": 5.72, "magnetic_order": "none"}, "notes_on_the_results": {"notes": ["With 2% less and more volume (steps of 0.02 in ln V), and the shape and atoms relaxed, the pressure changes by +0.42 and −0.34 GPa, which is a bulk modulus of 19.0 GPa. Each 1% of volume changes a by 0.39%, b by 0.42% and c by 0.20%, and the angles too.", "The r²SCAN+rVV10 gap changes by −17 meV when squeezed and by +18 meV when stretched, so dE/d ln V is 0.88 eV and dE/dP is −46.2 meV per GPa.", "The least direct gap changes by −19 meV when squeezed and by +18 meV when stretched, so its dE/d ln V is 0.92 eV and its dE/dP is −48.4 meV per GPa.", "A slope of under 1 eV in the volume is within the method's error, so even its sign is unsure.", "The remaining notes are on the crystal's structure and ground state.", "The crystal's relaxation began in space group P1 with 15 atoms in the primitive cell, and ended within 0.03 Å of the higher symmetry of space group C2.", "The crystal lies 7 meV per atom above another structure of this formula, one built by analogy with a form of MnSb₂F₁₂, in space group P-1."]}, "run_times": {"this_property": ["r²SCAN+rVV10 relaxation in a fixed cell, 9 runs (15 atoms, 224 k-points): from 23 s (1 step) to 63 s (6 steps) on 16 vCPUs (AMD EPYC), summing to 6.8 min.", "r²SCAN+rVV10 single point with band energies, 3 runs (15 atoms, 60 k-points, bands at 93 k-points): 14 to 15 s each on 16 vCPUs (AMD EPYC), summing to 43 s.", "Together these used 2.0 vCPU-hours."]}}